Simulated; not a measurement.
{"formula": "HfCrRh14", "space_group": "P4/mmm", "property": "electric field gradients and quadrupole couplings", "method": {"name": "r²SCAN", "program": "dft", "known_error": "In our tests on 74 crystals, none a known magnet or with a U, 83 quadrupole couplings lay typically 10% from the measured ones, but small ones can be far off, and in four salts with nearly degenerate d orbitals Fe's Mössbauer splittings were mostly 1.6 to 3 times too large."}, "notes": ["Spin–orbit coupling is left out, which can move the gradients at and beside Hf. In our tests it moved some heavy elements' by next to nothing, and Bi's in Bi₂Se₃ by over half.", "The gradients are those of the magnetic state, whose order, uneven filling of the orbitals or slight distortion can give a site a gradient or an asymmetry that the structure's symmetry forbids.", "The remaining notes are on the crystal's structure and ground state.", "r²SCAN puts the magnetic metals Cr, Fe and Co too low in energy beside many of their compounds, so one that has been made can seem unstable, most of all where that element is among its competing phases.", "r²SCAN can give a metal moments that are too large, or that the real one lacks, and can choose the wrong order."], "caution": "Some of these results are doubtful; see the notes after them.", "structure": {"cell": {"a": 5.405, "c": 7.695}, "sites": [["Hf", "1a", 0, 0, 0], ["Cr", "1c", 0.5, 0.5, 0], ["Rh", "1b", 0, 0, 0.5], ["Rh", "1d", 0.5, 0.5, 0.5], ["Rh", "2e", 0, 0.5, 0.5], ["Rh", "2f", 0, 0.5, 0], ["Rh", "8r", 0.2526, 0.2526, 0.254]], "relaxed_in": "r²SCAN", "starting_structure": "a calculated one from the Alexandria database"}, "values": {"sites": null}, "ground_state": {"method": "r²SCAN", "program": "dft", "energy_above_hull_meV_per_atom": 31, "magnetic_order": "antiferromagnetic"}, "notes_on_the_results": {"notes": ["The gradients are for atoms at rest. Vzz is the tensor's principal value of largest size, in 10²¹ V/m², and η its asymmetry. C_Q is the size of eQVzz/h, for ⁵³Cr, which has spin 3/2 and Q = −150 mb (Stone, IAEA, INDC(NDS)-0833, 2021). A site's number counts its element's sites in the structure's order. None is given as a value, since a gradient at Cr didn't settle.", "The gradient at Cr didn't settle, since its Vzz of about −0.21 changes by 0.11 on a coarser mesh of k-points.", "Vzz at other sites: Hf −2.65, Rh1 −1.44, Rh2 +0.47, Rh3 +0.49, Rh4 −3.10, Rh5 +1.01. Vzz at Rh2 and Rh3 is unsure, since it changes much with the k-points.", "At another element's site that isn't called unsure, a coarser mesh of k-points may change the gradient by up to a quarter, or by 0.04 × 10²¹ V/m² where it is small."]}, "run_times": {"this_property": ["r²SCAN single point with electric field gradients, 2 runs (32 atoms, spin-polarised): 86 s (128 k-points) and 1.9 min (256 k-points) on 16 vCPUs (Intel Xeon)."]}}